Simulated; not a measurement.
{"formula": "Mn6Ga2N", "space_group": "P4/mmm", "property": "optical response and colour of a metal", "method": {"name": "r²SCAN", "program": "dft", "known_error": "In our tests on 21 metals, its reflectance near 633 nm missed the measured one by 4 percentage points in the median, but by 19 to 28 in copper, TiN and AuAl₂, and in an earlier test by 38 in VN."}, "notes": ["The spectrum is that of independent particles, without local fields or spin–orbit coupling. The free electrons' damping isn't calculated, but taken as 0.1 eV. The transitions between bands are smeared by 0.1 eV, and their lifetimes, which would smooth peaks and dips, are left out.", "A reflectance is a flat surface's at normal incidence, and the colour is that of its mirror reflection in daylight. They and ε are means over polarisations. The film is free-standing and has that mean ε, and the sunlight is AM1.5G. The sphere is far smaller than the wavelength, and a value for a range is a mean over photon energy. The dip is the lowest clear local minimum from 390 to 750 nm, and its place is only rough.", "These are the figures of the magnetic order that is given, and can change much with that order. The plasma energy and colour can be far off if the moments are false.", "The lowest plasmon is taken as the first energy at which ε₁ rises through zero with an ε₂ under 2, or under 5 if that zero is sharp. The strongest peak of energy loss can lie far higher. Over 8 eV ε₁ often grazes zero, so the plasmon can be many eV wide, and another zero could have counted. Its energy hasn't been tested against measurement.", "The remaining notes are on the crystal's structure and ground state.", "r²SCAN can give a metal moments that are too large, or that the real one lacks, and can choose the wrong order.", "r²SCAN's large moments on Mn made several metals' volumes over 5% too large in our tests."], "values": {"unscreened_plasma_energy_of_free_electrons_eV": 3.97, "least_unscreened_plasma_energy_over_polarisations_eV": 3.47, "polarisation_of_plasmon_and_onset": "across c", "lowest_plasmon_eV": 14.82, "interband_onset_eV": null, "reflectance_percent": {"450 nm": 42, "550 nm": 44, "633 nm": 50, "650 nm": 51}, "permittivity_at_633_nm": {"ε1": -0.38, "ε2": 15}, "dip_in_reflectance": {"wavelength_nm": 480, "reflectance_percent": 40}, "interband_ε2": {"0.5 eV": 58, "0.75 eV": 34, "1 eV": 26, "1.25 eV": 22, "1.5 eV": 18, "2 eV": 14, "3 eV": 15, "5 eV": 8.4}, "plasmonic_quality_−ε1/ε2_at_633_nm": 0.03, "colour_CIELAB": {"L*": 73, "a*": 5, "b*": 3, "C*": 6}, "sunlight_absorbed_by_an_opaque_piece_percent": 45, "daylight_through_a_10_nm_film_percent": 34, "width_of_hyperbolic_range_eV": 0.0, "absorption_of_a_small_sphere_in_water_um2_per_um3": {"400 to 700 nm": 17, "700 to 1350 nm": 6.6}, "mean_interband_ε2_from_800_to_2500_nm": 29}, "structure": {"cell": {"a": 3.992, "c": 7.694}, "sites": [["Mn", "2e", 0, 0.5, 0.5], ["Mn", "2f", 0, 0.5, 0], ["Mn", "2g", 0, 0, 0.2588], ["Ga", "2h", 0.5, 0.5, 0.2608], ["N", "1a", 0, 0, 0]], "relaxed_in": "r²SCAN", "starting_structure": "a calculated one, made by putting other elements into a structure from the Materials Project or the Crystallography Open Database and relaxing it with the learned potential PET-OMat"}, "ground_state": {"method": "r²SCAN", "program": "dft", "energy_above_hull_meV_per_atom": 17, "magnetic_order": "ferrimagnetic"}, "notes_on_the_results": {"notes": ["The free electrons' plasma energy is 3.97 eV (4.2 across c and 3.5 along c). The plasmon is given for light polarised across c, where the crystal conducts best. That polarisation's ε₁ first rises through zero at 1.19 eV, but with an ε₂ of 20 that is too damped to count as a plasmon. The lowest zero that is sharp, or has little loss, is the plasmon at 14.82 eV.", "Up to 8 eV, the mean ε₂ of the transitions between bands has a local peak of 15 at 3.1 eV. For light polarised across c, the ε₂ of the transitions between bands is already over 1 at 0.3 eV, the lowest energy that is looked at, so no onset is given. A clear window, in which it stays under 1 just above the plasmon, is looked for only where the plasmon lies under 5 eV.", "At 633 nm, by axis, ε is 1.3 + 16i across c and −3.7 + 12i along c. Depending on the polarisation, it reflects 49% across c and 52% along c, a contrast of 3 points.", "The absorption of a small sphere of it in water has no strong, clear peak between 0.5 and 5 eV, but rises to 54 μm² per μm³ by 5 eV. The sphere's plasmon needs ε₁ near −3.5 and a small ε₂.", "From 3.86 eV to 5.07 eV, ε₁ is negative for one polarisation and positive for another, and that is the widest of several such stretches. But to count as hyperbolic it has to be larger in size than ε₂ in both, and no such range is 0.05 eV wide. Within that stretch it comes nearest at 4.77 eV, where ε is −0.75 + 7.7i across c and 0.81 + 8.5i along c."]}, "run_times": {"this_property": ["r²SCAN single point with independent-particle optics (9 atoms, 784 k-points, 196-point k-mesh for the optics, 135 bands, k·p interpolation between the k-points, spin-polarised): 1.7 min on 4 vCPUs (AMD EPYC)."]}}